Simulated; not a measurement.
{"material": "amorphous Zr₅₇La₃₃Y₁₀ oxide", "family": "amorphous high-κ oxides", "design": {"base": "Zr", "second": "Y", "second_percent": 10, "third": "La", "third_percent": 33, "fourth": null, "fourth_percent": 0, "nitrogen": 0}, "nominal_atomic_percent": {"La": 11.85, "O": 64.09, "Y": 3.59, "Zr": 20.47}, "method": "One cell of this glass, which learned potentials quenched from the melt and DFT then relaxed. One cell's values scatter about the glass's. Springs kept the hot anions from pairing. So fast a quench leaves more disorder than a real glass has, and the composition may really crystallise or unmix. VASP then calculated the cells in r²SCAN+rVV10 at one k-point, without spin. A cell counts as relaxed if no force is over 0.15 eV/Å. A learned potential proposes how the ions follow a strain or a field, and directions in which it slides are pinned. That can leave one cell's modulus a fifth too high. The moduli are Voigt's averages, an upper bound. Neighbours are counted within 1.32 times the cation's usual distance to its three nearest anions, and their means are over the cations. The mean bond length averages each kind of bond's median. The formation energy is from the elements' crystals and molecules, whose runs had their own cutoff and k-meshes, with no correction. The electrons' responses are plain r²SCAN's. The spectrum is of independent electrons on a finer mesh, with the empty bands raised by HSE06's shift. Tauc's line is fitted where α is 30,000 to 200,000 per cm, and no gap is given where it ends well below the cells' lowest transitions. The index is at 633 nm, from ε∞ in a finite field, with that spectrum's dispersion.", "check_against_measurements": {"summary": "Against measurements on dense films and bulk glasses of oxides and oxynitrides, this method's mean error, and its root-mean-square error in a change, were: density 1% low and 5% (45 cases); Young's modulus 18% low and 21% (29 cases); index 1% high and 3% (34 cases); dielectric constant κ 3% low and 37% (76 cases); Tauc gap 13% low and 23% (31 cases, and 1 with no value). Over amorphous materials of all sorts, they were 1% high and 2% for 50 bond lengths, and 1% high and 13% for 53 coordination numbers. No formation energy or thermal conductivity was compared.", "properties": {"density": {"bar": "met", "least_change_taken_as_resolved": "12%"}, "Young's modulus": {"bar": "missed, with an error in a change of 21% (23% among films), against a bar of 11% and 64% for predicting no change", "least_change_taken_as_resolved": "26%"}, "refractive index": {"bar": "missed, with an error in a change of 4.1% among films, against a bar of 3.5% and 19% for predicting no change", "least_change_taken_as_resolved": "7%"}, "dielectric constant κ": {"bar": "missed, with an error in a change of 37% (45% among films), against a bar of 15% and 90% for predicting no change", "least_change_taken_as_resolved": "57%"}, "Tauc gap": {"bar": "missed, with an error in a change of 23%, against a bar of 9% and 39% for predicting no change", "least_change_taken_as_resolved": "26%"}, "mean bond length": {"bar": "missed, with an error in a change of 2.7% among films, against a bar of 2% and 22% for predicting no change", "least_change_taken_as_resolved": "4%"}, "mean coordination number": {"bar": "missed, with an error in a change of 13% (15% among films), against a bar of 10% and 69% for predicting no change", "least_change_taken_as_resolved": "17%"}}}, "known_limit": "In the comparison with measurements, five of nine films with much La or Zr had a calculated κ of 1.6 to 1.8 times the measured one, though two of LaLuO₃ had a third too little. So a rise in κ that comes from adding either may not be real.", "atoms_in_the_cell": {"La": 11, "O": 63, "Y": 3, "Zr": 21}, "density_g_per_cm3": 5.678, "youngs_modulus_gpa": 115.091, "mean_coordination": 6.6, "mean_bond_length_angstrom": 2.269, "formation_energy_ev_per_atom": -3.728, "static_dielectric_constant": 24.055, "refractive_index": 2.109, "tauc_gap_ev": 5.257, "bulk_modulus_gpa": 107.205, "shear_modulus_gpa": 43.56, "electronic_dielectric_constant": 4.308, "hse06_gap_between_levels_at_gamma_ev": 5.106, "failures": [], "structure_from_the_learned_potential": {"cubic_cell_side_angstrom": 11.147, "positions_angstrom": {"La": [[7.503, 0.346, 6.149], [5.449, 6.346, 9.863], [9.761, 8.159, 3.928], [1.823, 9.719, 3.811], [7.16, 10.519, 1.927], [1.465, 7.623, 6.728], [7.727, 7.563, 6.906], [2.597, 11.066, 7.27], [4.693, 2.837, 8.812], [8.211, 1.527, 10.141], [4.649, 4.163, 2.02]], "O": [[2.145, 3.551, 8.537], [3.165, 7.073, 8.692], [0.267, 3.672, 6.454], [6.279, 0.736, 8.705], [3.956, 7.828, 5.374], [4.798, 3.917, 4.428], [0.632, 1.07, 8.035], [9.96, 6.945, 6.163], [11.063, 9.281, 2.211], [2.199, 7.731, 2.139], [0.687, 5.864, 8.067], [0.9, 7.605, 4.458], [6.712, 8.334, 9.051], [3.991, 4.801, 7.112], [6.857, 4.402, 2.892], [3.675, 10.739, 5.216], [6.397, 5.705, 5.886], [1.228, 9.381, 8.619], [1.724, 4.315, 2.354], [6.53, 9.368, 6.055], [9.104, 0.602, 8.103], [11.099, 6.334, 2.262], [3.856, 6.098, 3.207], [9.478, 3.23, 0.171], [9.795, 1.13, 5.659], [2.145, 2.369, 4.797], [3.92, 9.755, 2.633], [6.025, 0.09, 4.068], [3.99, 9.898, 8.823], [10.123, 6.658, 10.836], [8.634, 5.989, 8.421], [3.555, 1.893, 2.514], [3.261, 1.47, 10.067], [6.323, 2.331, 5.963], [9.282, 0.63, 1.637], [6.904, 2.056, 1.046], [10.611, 0.681, 10.328], [1.864, 9.931, 0.29], [0.892, 4.304, 10.843], [9.307, 8.893, 8.434], [2.253, 5.406, 5.286], [8.134, 2.267, 3.83], [8.166, 6.685, 3.831], [5.985, 8.279, 2.964], [3.889, 4.693, 10.33], [8.796, 5.108, 1.406], [7.527, 6.575, 10.848], [3.634, 2.032, 6.86], [1.125, 9.813, 5.974], [8.755, 10.393, 4.018], [10.457, 9.338, 10.785], [4.428, 8.265, 11.04], [8.781, 3.954, 6.131], [7.806, 10.216, 10.616], [5.404, 10.837, 0.305], [1.338, 1.433, 0.97], [9.751, 3.514, 8.718], [8.373, 8.334, 1.464], [0.527, 0.508, 3.182], [5.491, 6.207, 1.212], [6.936, 4.0, 9.85], [1.742, 7.057, 10.787], [10.552, 3.0, 2.667]], "Y": [[1.161, 2.225, 10.015], [4.458, 1.67, 4.732], [3.438, 0.349, 0.836]], "Zr": [[8.58, 8.286, 10.352], [4.428, 5.786, 5.38], [10.083, 5.22, 7.181], [7.414, 6.592, 2.01], [2.322, 3.651, 6.478], [10.878, 4.525, 1.307], [0.287, 7.8, 0.77], [8.665, 4.919, 10.19], [2.108, 5.407, 9.512], [5.139, 9.438, 4.58], [9.735, 0.955, 3.7], [1.786, 6.154, 3.394], [11.106, 10.983, 0.988], [2.723, 8.702, 9.903], [10.579, 10.367, 8.853], [4.25, 7.833, 1.883], [1.547, 2.35, 2.92], [5.859, 10.167, 9.637], [8.215, 3.119, 1.981], [10.278, 2.178, 7.248], [7.107, 3.912, 5.033]]}}, "structure_relaxed_by_dft": {"cubic_cell_side_angstrom": 11.133, "positions_angstrom": {"La": [[7.466, 0.314, 6.224], [5.458, 6.318, 9.846], [9.801, 8.156, 3.944], [1.821, 9.726, 3.794], [7.18, 10.358, 1.961], [1.518, 7.612, 6.702], [7.713, 7.498, 6.831], [2.578, 11.067, 7.265], [4.705, 2.798, 8.776], [8.152, 1.456, 10.213], [4.744, 4.067, 1.942]], "O": [[2.156, 3.52, 8.524], [3.202, 7.051, 8.702], [0.267, 3.648, 6.453], [6.284, 0.675, 8.701], [3.946, 7.795, 5.368], [4.83, 3.876, 4.413], [0.587, 1.05, 8.013], [10.0, 6.931, 6.156], [11.048, 9.286, 2.195], [2.203, 7.717, 2.098], [0.759, 5.834, 8.025], [0.954, 7.6, 4.44], [6.711, 8.288, 9.006], [3.981, 4.778, 7.093], [6.892, 4.514, 2.978], [3.667, 10.705, 5.217], [6.379, 5.68, 5.92], [1.234, 9.359, 8.603], [1.708, 4.303, 2.324], [6.529, 9.323, 6.039], [9.054, 0.649, 8.143], [11.089, 6.339, 2.261], [3.876, 6.085, 3.196], [9.412, 3.231, 0.186], [9.705, 1.131, 5.663], [2.142, 2.348, 4.773], [3.926, 9.734, 2.626], [6.02, 0.062, 4.072], [3.983, 9.89, 8.804], [10.126, 6.648, 10.809], [8.692, 6.053, 8.444], [3.556, 1.878, 2.489], [3.241, 1.427, 10.026], [6.307, 2.3, 6.017], [9.157, 0.699, 1.616], [6.646, 2.463, 1.049], [10.561, 0.692, 10.327], [1.831, 9.919, 0.287], [0.872, 4.291, 10.81], [9.295, 8.915, 8.365], [2.26, 5.373, 5.253], [8.074, 2.306, 3.844], [8.114, 6.782, 3.924], [5.986, 8.258, 2.944], [3.898, 4.649, 10.349], [8.806, 5.135, 1.447], [7.523, 6.549, 10.856], [3.632, 2.01, 6.828], [1.098, 9.818, 5.948], [8.763, 10.365, 3.989], [10.438, 9.329, 10.748], [4.464, 8.344, 11.022], [8.785, 3.931, 6.189], [7.805, 10.138, 10.609], [5.48, 10.918, 0.319], [1.334, 1.42, 0.96], [9.777, 3.556, 8.738], [8.408, 8.288, 1.484], [0.471, 0.521, 3.16], [5.484, 6.201, 1.19], [6.905, 4.038, 9.706], [1.752, 7.042, 10.765], [10.526, 3.003, 2.681]], "Y": [[1.154, 2.213, 9.988], [4.461, 1.648, 4.708], [3.459, 0.333, 0.817]], "Zr": [[8.603, 8.219, 10.273], [4.423, 5.746, 5.343], [10.121, 5.229, 7.195], [7.396, 6.594, 2.075], [2.315, 3.629, 6.462], [10.854, 4.523, 1.302], [0.293, 7.806, 0.761], [8.634, 4.895, 10.157], [2.132, 5.378, 9.515], [5.123, 9.408, 4.584], [9.677, 0.987, 3.701], [1.807, 6.134, 3.362], [11.069, 10.985, 0.99], [2.722, 8.689, 9.881], [10.564, 10.367, 8.827], [4.242, 7.808, 1.864], [1.54, 2.347, 2.894], [5.847, 10.096, 9.653], [8.169, 3.182, 2.0], [10.203, 2.203, 7.245], [7.102, 3.878, 5.082]]}}, "run_times": ["melt and quench on the learned potential PET-MAD-S 1.6 (with VASP's single points, to correct its pressure), 6 runs (98 to 103 atoms): 11,632 to 12,731 s each on 4 vCPUs (AMD EPYC).", "r²SCAN+rVV10 relaxation in VASP, 6 runs (98 to 103 atoms): 596 to 1,356 s each on 16 vCPUs (AMD EPYC).", "r²SCAN response to a field in VASP, 4 runs (98 to 103 atoms): 2,577 to 6,155 s each on 16 vCPUs (AMD EPYC).", "r²SCAN+rVV10 force constants in VASP, 4 runs (98 to 103 atoms): 956 to 1,408 s each on 16 vCPUs (AMD EPYC).", "r²SCAN+rVV10 elastic constants in VASP, 6 runs (98 to 103 atoms): 1,080 to 2,565 s each on 16 vCPUs (AMD EPYC).", "HSE06 levels in VASP, 4 runs (98 to 103 atoms): 334 to 826 s each on 16 vCPUs (AMD EPYC).", "r²SCAN optical spectrum in VASP, 4 runs (98 to 103 atoms): 807 to 1,560 s each on 16 vCPUs (AMD EPYC, Intel Xeon)."]}